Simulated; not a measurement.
{"formula": "MgCd3Te4", "space_group": "Amm2", "property": "Seebeck coefficient against doping and temperature", "of": {"carriers": "electrons"}, "method": {"name": "Boltzmann equation at a constant relaxation time, on HSE06's bands with spin–orbit coupling, as our own script fitted them to its levels and r²SCAN's", "program": "The DFT code and BoltzTraP2 26.3.1"}, "notes": ["BoltzTraP2 interpolated the bands from 170 k-points that symmetry leaves distinct, and misses further points near the edges by about 1 meV.", "Each mass is that of one parabolic band with as many electrons and the same conductivity or Seebeck coefficient.", "The values without an axis are for grains of all orientations side by side.", "While one sign of carrier conducts, the coefficient depends on how the relaxation time changes with energy, and not on its length. The second set of values has scattering in proportion to the density of states, which in doped crystals missed measurements by more, nearly always falling short, and sometimes had the wrong sign.", "The highest power factor is sought among the dopings of 10¹⁷ to 10²¹ per cm³ that give the coefficient the carriers' own sign, and leave the Fermi level within 0.5 eV of the gap.", "Doping only moves the Fermi level in the static crystal's bands, which is crude at 10²¹ per cm³. Phonon drag and polarons are left out, and whether the crystal can be so doped or so heated isn't calculated.", "The remaining notes are on the crystal's structure and ground state.", "The gap in r²SCAN+rVV10 is typically 20 to 30% too narrow, by our tests.", "With spin–orbit coupling a gap in r²SCAN+rVV10 is usually too narrow, so it needn't be nearer the real one than the gap without."], "caution": "Some of these results are doubtful; see the notes after them.", "structure": {"cell": {"a": 4.596, "b": 9.184, "c": 12.992}, "sites": [["Mg", "2a", 0, 0, 0], ["Cd", "2a", 0, 0, 0.498], ["Cd", "4e", 0.5, 0.2488, 0.249], ["Te", "2b", 0.5, 0, 0.1212], ["Te", "2b", 0.5, 0, 0.6239], ["Te", "4d", 0, 0.247, 0.8752]], "relaxed_in": "r²SCAN+rVV10", "starting_structure": "a calculated one, made by putting other elements into a structure from the Materials Project or the Crystallography Open Database and relaxing it with the learned potential PET-OMat"}, "values": {"net_doping_per_cm3": [1e+18, 1e+19, 1e+20, 1e+21], "seebeck_coefficient_microvolt_per_K": {"300 K": [-228, -79, -22, null], "600 K": [-318, -142, -44, null], "900 K": [-374, -189, -68, null]}, "seebeck_coefficient_with_scattering_by_density_of_states_microvolt_per_K": {"300 K": [-179, -46, -4, null], "600 K": [-262, -93, -8, null], "900 K": [-313, -131, -14, null]}, "seebeck_coefficient_by_axis_microvolt_per_K": {"a": {"300 K": [-229, -79, -22, null], "600 K": [-318, -142, -45, null], "900 K": [-374, -189, -69, null]}, "b": {"300 K": [-228, -79, -22, null], "600 K": [-318, -141, -44, null], "900 K": [-374, -188, -67, null]}, "c": {"300 K": [-228, -79, -22, null], "600 K": [-318, -142, -44, null], "900 K": [-374, -189, -67, null]}}, "conductivity_over_relaxation_time_1e18_per_ohm_m_s": {"300 K": [0.22, 2.0, 13, null], "600 K": [0.2, 1.9, 13, null], "900 K": [0.18, 1.8, 13, null]}, "conductivity_over_relaxation_time_by_axis_1e18_per_ohm_m_s": {"a": {"300 K": [0.22, 2.1, 14, null], "600 K": [0.21, 1.9, 14, null], "900 K": [0.19, 1.8, 13, null]}, "b": {"300 K": [0.21, 1.9, 13, null], "600 K": [0.19, 1.8, 13, null], "900 K": [0.18, 1.7, 12, null]}, "c": {"300 K": [0.21, 1.9, 13, null], "600 K": [0.2, 1.8, 13, null], "900 K": [0.18, 1.7, 12, null]}}, "undoped_seebeck_coefficient_microvolt_per_K": {"900 K": -592}, "undoped_seebeck_coefficient_with_scattering_by_density_of_states_microvolt_per_K": {"900 K": -914}, "undoped_seebeck_coefficient_by_axis_microvolt_per_K": {"a": {"900 K": -574}, "b": {"900 K": -614}, "c": {"900 K": -591}}, "undoped_conductivity_over_relaxation_time_1e18_per_ohm_m_s": {"900 K": 0.00016}, "undoped_conductivity_over_relaxation_time_by_axis_1e18_per_ohm_m_s": {"a": {"900 K": 0.00016}, "b": {"900 K": 0.00015}, "c": {"900 K": 0.00015}}, "undoped_carriers_of_each_sign_per_cm3": {"900 K": 690000000000000.0}, "fermi_level_above_the_conduction_band_bottom_eV": {"300 K": [0.01, 0.13, 0.48, null], "600 K": [-0.06, 0.11, 0.47, null], "900 K": [-0.14, 0.07, 0.46, null]}, "conductivity_mass_in_electron_masses": {"300 K": [0.13, 0.14, 0.21, null], "600 K": [0.14, 0.15, 0.22, null], "900 K": [0.15, 0.16, 0.22, null]}, "seebeck_mass_in_electron_masses": {"300 K": [0.12, 0.13, 0.16, null], "600 K": [0.13, 0.13, 0.16, null], "900 K": [0.13, 0.13, 0.17, null]}, "highest_power_factor_over_relaxation_time_1e10_W_per_m_K2_s": {"300 K": 1.4, "600 K": 3.8, "900 K": 6.7}, "doping_at_that_power_factor_per_cm3": {"300 K": 4e+18, "600 K": 1e+19, "900 K": 2e+19}, "seebeck_coefficient_at_that_power_factor_microvolt_per_K": {"300 K": -132, "600 K": -137, "900 K": -137}, "gap_of_these_bands_eV": 1.64}, "ground_state": {"method": "r²SCAN+rVV10", "program": "dft", "energy_above_hull_meV_per_atom": 2, "magnetic_order": "none"}, "notes_on_the_results": {"notes": ["The bands are r²SCAN's, corrected by a fit to HSE06's own levels at 38 k-points. Near the edges the fit misses a point that is left out of it by about 1 meV, on average.", "The bands have a gap of 1.64 eV, against a gap of 1.33 eV in r²SCAN with spin–orbit coupling.", "Within 0.3 eV of their bottom, the conduction bands have minima at Γ (one valley).", "The undoped values hang on the gap, and the coefficient above all on the assumption that electrons and holes have the same relaxation time. At 900 K they hold only for a perfect crystal, since a real one's defects can outnumber so few carriers. At 900 K the coefficient can be tens of μV/K off, since the sums count no state over 18 kT from the Fermi level. At 300 and 600 K the gap is too wide for the sums to give them.", "A null Seebeck coefficient at one doping is where the Fermi level would lie over 0.5 eV beyond the gap, which wasn't calculated."], "on_the_method": {"known_error": "In our only tests with gaps over 1 eV in r²SCAN, on three oxides and TiCoSb, whose gaps reach 2.2 eV, it fell short of all 14 measured coefficients, typically by a third."}}, "run_times": {"this_property": ["r²SCAN single point, 2 runs (8 atoms): 6 s (32 k-points) and 13 s (128 k-points) on 4 vCPUs (AMD EPYC).", "r²SCAN single point with band energies, 2 runs (8 atoms, 32 k-points): 6 s (bands at 10 k-points) and 23 s (bands at 63 k-points) on 4 vCPUs (Intel Xeon 6975P-C).", "r²SCAN+SOC single point with band energies, 4 runs (8 atoms, 32 k-points): from 20 s (bands at 25 k-points) to 41 s (bands at 56 k-points) on 16 vCPUs (AMD EPYC), summing to 1.9 min.", "r²SCAN+SOC single point with band energies (8 atoms, 32 k-points, bands at 8 k-points): 34 s on 4 vCPUs (AMD EPYC).", "Gaussian-process model of a hybrid's correction to the bands, 3 runs: 2 s each on 4 vCPUs (AMD EPYC), summing to 6 s.", "HSE06+SOC single point with band energies, 2 runs (8 atoms, 16 k-points, light settings): 4.8 min (bands at 12 k-points) and 5.8 min (bands at 18 k-points) on 16 vCPUs (AMD EPYC).", "BoltzTraP2, band interpolation and Boltzmann transport (8 atoms, 16 bands, 170 irreducible k-points): 15 s on 4 vCPUs (AMD EPYC).", "BoltzTraP2, band interpolation and search for valleys (8 atoms, 16 bands, 170 irreducible k-points): 9 s on 4 vCPUs (AMD EPYC).", "Together these used 3.5 vCPU-hours."]}}